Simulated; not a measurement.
{"formula": "Rb2ThI4Br2", "space_group": "C2/m", "property": "refractive index and optical absorption", "method": {"name": "r²SCAN+rVV10 by independent particles, moved to HSE06's gap, without excitons, local fields, phonons or spin–orbit coupling", "program": "dft", "known_error": "In our tests on 54 crystals with direct gaps over 1.2 eV, it missed the refractive index measured below the gap by 3% on average, while Abbe numbers were about a quarter too high, and absorption near the edge was often only half the measured."}, "notes": ["If p, d or f levels of I form a band edge, spin–orbit coupling mixes them, which can brighten a weak or forbidden transition, though not one that parity forbids, and can shrink the spread between polarisations.", "The onsets share the error of HSE06's gap. In our tests on 150 semiconductors to which it gave 1 to 4 eV, HSE06 missed the measured gap by 0.3 eV on average, and was up to about 1 eV too narrow in ionic ones.", "The remaining notes are on the crystal's structure and ground state.", "The gap of a halide in r²SCAN+rVV10 is typically 25 to 35% too narrow, by our tests.", "With spin–orbit coupling a gap in r²SCAN+rVV10 is usually too narrow, so it needn't be nearer the real one than the gap without."], "caution": "Some of these results are doubtful; see the notes after them.", "values": {"refractive_index_at_long_wavelengths": 1.93, "electronic_permittivity": 3.72, "refractive_index_at_589_nm": 2.0, "refractive_index_at_589_nm_by_polarisation": {"nearly perpendicular to the bc plane": 1.95, "along b": 2.02, "at 8° from c": 2.02}, "birefringence_at_long_wavelengths": 0.058, "birefringence_at_589_nm": 0.073, "abbe_number": 19, "onset_of_direct_absorption_at_1_per_μm_eV": 4.23, "onset_above_band_gap_eV": 0.24, "onset_of_direct_absorption_at_10_per_μm_eV": 4.36, "direct_absorption_at_589_nm_per_μm": 0, "efficiency_of_an_ideal_solar_cell_0.5_μm_thick_by_direct_absorption_percent": 0.0}, "structure": {"cell": {"a": 13.784, "b": 8.373, "c": 8.479, "beta": 128.48}, "sites": [["Rb", "4i", 0.2487, 0, 0.7714], ["Th", "2a", 0, 0, 0], ["I", "8j", 0.0408, 0.2571, 0.2947], ["Br", "4i", 0.2541, 0, 0.184]], "relaxed_in": "r²SCAN+rVV10", "starting_structure": "a calculated one from the Alexandria database"}, "ground_state": {"method": "r²SCAN+rVV10", "program": "dft", "energy_above_hull_meV_per_atom": 15, "magnetic_order": "none"}, "notes_on_the_results": {"notes": ["Every transition is moved up by 0.43 eV, which makes the least direct gap 3.99 eV, as in HSE06. That is also its band gap.", "The transition across r²SCAN+rVV10's least direct gap, at Γ, is forbidden or nearly so: its Kane energy 2|p|²/m is under 0.01 eV. The first transition at that point whose mean Kane energy is 1 eV or more lies 0.28 eV higher.", "Some polarisation reaches 1 per μm at 4.21 eV, and at 4.47 eV all of them do, a spread of 0.26 eV. The first polarisation lies along b and the last nearly perpendicular to the bc plane, 90° apart.", "Up to 11 eV, the mean ε₂, smoothed by 0.1 eV, has peaks of 5.0 at 5.1 eV and 5.9 at 7.6 eV.", "Spin–orbit coupling, which is left out, narrows the least direct gap by 0.13 eV, and may move the onsets by as much."]}, "run_times": {"this_property": ["HSE06 single point with band energies (9 atoms, 16 k-points, bands at 3 k-points): 18 s on 16 vCPUs (Intel Xeon).", "r²SCAN+rVV10 single point with independent-particle optics (9 atoms, 48 k-points, 132 bands, k·p interpolation between the k-points): 95 s on 4 vCPUs (Intel Xeon).", "r²SCAN+rVV10 single point with independent-particle optics (9 atoms, 48 k-points, 1 k-point for the optics, 41 empty bands): 49 s on 4 vCPUs (Intel Xeon).", "Together these used 14 vCPU-minutes."]}}